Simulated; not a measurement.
{"formula": "Ba2SrWN4", "space_group": "Pmn2_1", "property": "spin–orbit splittings at the band edges", "method": {"name": "r²SCAN with spin–orbit coupling", "program": "dft", "known_error": "In our tests on 11 semiconductors with no atom heavier than tellurium, r²SCAN's split-off energies were typically 5% under the measured ones (in Carrier and Wei, arXiv:cond-mat/0403409), while its gaps are usually too narrow, and its spin splittings have had only one test against measurement (Sakano et al., arXiv:1205.3005)."}, "notes": ["The bands, and so the gap, were made self-consistent with spin–orbit coupling, with no atom moved.", "Coordinates of k are in the reciprocal axes of the conventional cell.", "The remaining notes are on the crystal's structure and ground state.", "The gap in r²SCAN is typically 20 to 30% too narrow, by our tests."], "values": {"r²SCAN_gap_without_the_coupling_eV": 1.76, "r²SCAN_gap_with_the_coupling_eV": 1.76, "valence_top_at": "zone-boundary point k = (0, 0.5, 0)", "conduction_bottom_at": "Γ", "valence_spin_splitting_meV": 0, "valence_spin_splitting_coefficient_α_eV_Å": 0.08, "conduction_spin_splitting_meV": 0, "conduction_spin_splitting_coefficient_α_eV_Å": "under 0.05"}, "structure": {"cell": {"a": 7.899, "b": 7.256, "c": 5.98}, "sites": [["Ba", "4b", 0.2419, 0.1763, 0], ["Sr", "2a", 0, 0.3653, 0.495], ["W", "2a", 0, 0.6736, 0.9717], ["N", "2a", 0, 0.4277, 0.074], ["N", "2a", 0, 0.6678, 0.6606], ["N", "4b", 0.2015, 0.7997, 0.0483]], "relaxed_in": "r²SCAN", "starting_structure": "a calculated one from the Alexandria database"}, "ground_state": {"method": "r²SCAN", "program": "dft", "energy_above_hull_meV_per_atom": 112, "magnetic_order": "none"}, "notes_on_the_results": {"notes": ["Without the coupling, neither edge is a threefold level that lies clear of the other bands, so no split-off energy is given.", "Spins at the valence edge: the band's two branches lie within 1 meV of each other. Near the zone-boundary point k = (0, 0.5, 0) they part by 2αk, with a linear coefficient α of 0.08 eV Å along [0 1 0] and next to nothing across it. The spins keep mostly to one axis, along [1 0 0]. Their component along it makes up 94% of their squared length, with each direction of k weighted by its splitting squared. Rashba's pattern makes up 26% of the spins' squared length, with the same weights.", "Spins at the conduction edge: the band's two branches lie within 1 meV of each other. Near Γ they have no splitting that is linear in k, or one with a coefficient under 0.05 eV Å. The fit gives about 0.019, which is too small to be resolved here."]}, "run_times": {"this_property": ["r²SCAN+SOC single point with band energies (16 atoms, 36 k-points, with a search for the band edges over many further k-points): 73 s on 16 vCPUs (AMD EPYC)."]}}